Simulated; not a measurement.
{"formula": "AgAuO2", "space_group": "P2_1/c", "property": "point defect", "of": {"defect": "Au on Ag's site"}, "method": {"name": "DD-RSH-CAM supercell at one k-point, with the atoms held where r²SCAN left them after a search in PBEsol, and corrected for its size", "program": "VASP 6.6.1, with our DFT code for the band gap and the permittivities, and pydefect 0.10.1 for the correction"}, "notes": ["Charges from +4 to 0 were calculated, in a supercell of 64 atoms whose images lie 10.3 Å apart. There, at one mean-value k-point, away from Γ, VASP relaxed twelve defect structures with PBEsol, and then, with r²SCAN, the best at each charge that the defect held. A relaxation stops, often at its first step in the second functional, once it is predicted to gain under 4 meV more in the first or 8 meV in the second, and that gain is counted. One that runs out of steps may have up to 50 meV left. The size correction (after Kumagai and Oba) uses a static permittivity of 8.6 to 17.8 by axis.", "Only the nearest neighbours are listed, so longer bonds may be left out.", "The remaining notes are on the crystal's structure and ground state.", "r²SCAN puts Cu's and Ag's filled d levels too high, so such a compound's gap is typically 0.8 to 1.5 eV too narrow, and can close."], "caution": "Some of these results are doubtful; see the notes after them.", "values": {"host_band_gap_eV": 2.29, "stable_charges": [0], "further_charges_may_be_stable": true, "transition_levels": []}, "structure": {"cell": {"a": 5.663, "b": 3.852, "c": 5.478, "beta": 104.6}, "sites": [["Ag", "2a", 0, 0, 0], ["Au", "2d", 0.5, 0, 0.5], ["O", "4e", 0.3021, 0.2062, 0.7202]], "relaxed_in": "r²SCAN", "starting_structure": "a calculated one from the Materials Project"}, "ground_state": {"method": "r²SCAN", "program": "our DFT code", "energy_above_hull_meV_per_atom": 0, "magnetic_order": "none"}, "notes_on_the_results": {"notes": ["VASP then ran DD-RSH-CAM on one of the defect's structures and on the perfect cell, with the atoms held. Those are the states that were stable in r²SCAN or might become so, with any other spin that lay lowest in PBEsol but that neither of the two could hold, and the hybrid hasn't tested any other charge. The valence-band top is the perfect cell's highest level, moved by r²SCAN's step from its k-point to the true top, and the gap of 2.3 eV is DD-RSH-CAM's by our DFT code. These values leave out spin–orbit coupling, which widens the ground state's gap by 0.03 eV. DD-RSH-CAM's share of exact exchange falls from 100% at short range to 12% at long range, which is the inverse of the crystal's electronic permittivity, and is half way between at 0.3 Å. Where a band edge is made of d levels whose shell isn't full, DD-RSH-CAM's gap can be far too wide: by 1 to 3 eV in the monoxides from MnO to NiO (Liu et al., 2020, J. Phys.: Condens. Matter 32, 015502). In our tests it is 0.7 eV too wide in TiO₂, whose shell is empty, and in LiCoO₂, whose cobalt has no moment, it is 6.5 eV where HSE06 gives 4.2.", "The defect is neutral at every Fermi level, with no level found in the gap. No positive state was found to be stable in the gap. No negative state was found to be stable in the gap.", "Counting from the valence-band top, the study from r²SCAN's energies, in HSE06's gap of 1.8 eV, has no level in the gap.", "At a charge of 0, it has 2 O at 2.07 Å, where Ag had 2 O at 2.15 Å.", "Where Au has a partly filled d or f shell, its levels are less sure, since its structures and spins come from semilocal functionals, and a hybrid too can misplace such a shell. No run was made at a negative charge, since the search stops where PBEsol shows no level of the defect's own for more electrons, so such a state isn't ruled out.", "The remaining notes are on the crystal's structure and ground state.", "Only estimates put some other structures of this formula higher, so one may still be lower. They rest partly on a stored DFT result in VASP's r²SCAN, shifted by a fit to the scale of our DFT code's r²SCAN, and partly on a structure that a learned potential relaxed, and DFT didn't."], "on_the_method": {"known_error": "This sort of defect wasn't checked systematically, but donors' levels deeper than 0.1 eV were 0.4 eV from measured ones on average, and anion vacancies' 0.2 eV."}}, "run_times": {"this_property": ["Our DFT code, r²SCAN DFPT permittivity and Born charges with their ground state (8 atoms, 210 k-points, further k-points of its own for the field's response): 27 s on 16 vCPUs (AMD EPYC).", "Our DFT code, RPA@r²SCAN dielectric matrix at one q-point with its ground state (8 atoms, 6 k-points, 1,038 empty bands, 150 eV screening cutoff): 15 s on 16 vCPUs (Intel Xeon).", "Our DFT code, DD-RSH-CAM single point (8 atoms, 147 k-points): 44 s on 16 vCPUs (AMD EPYC).", "Our DFT code, DD-RSH-CAM's screened stand-in single point with band energies (8 atoms, 147 k-points, bands at 3 k-points): 81 s on 16 vCPUs (AMD EPYC).", "Our DFT code, r²SCAN single point (8 atoms, 90 k-points): 6 s on 4 vCPUs (AMD EPYC).", "Our DFT code, HSE06 single point with band energies (8 atoms, 147 k-points, bands at 3 k-points): 68 s on 16 vCPUs (AMD EPYC).", "Our DFT code, r²SCAN single point with band energies (8 atoms, 160 k-points, bands at 4 k-points): 8 s on 4 vCPUs (AMD EPYC).", "Our DFT code, r²SCAN DFPT Γ-point phonons, permittivity and Born charges with their ground state (8 atoms, 210 k-points, further k-points of its own for the field's response): 49 s on 16 vCPUs (AMD EPYC).", "pydefect, finite-size charge corrections, 8 runs: 2 to 3 s each on 4 vCPUs (AMD EPYC), summing to 18 s.", "Its runs, timed or not, include those on the perfect crystal, and the semilocal search for the defect's structures."]}}